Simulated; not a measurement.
{"subject": "Diffusion of Mg along the coincidence interface of Rh(111) with Ta-terminated WC-type TaN(0001)", "series": ["Solutes and the host's own atoms diffusing along the coincidence interface of Rh(111) with Ta-terminated WC-type TaN(0001), in which the moving element changes", "Diffusion of Mg along interfaces of Rh (fcc), in which the liner or cap changes"], "method": "Plane-wave PAW r²SCAN, at a cutoff of 510 eV, with no spin–orbit coupling, zero-point energy, tunnelling or entropy. The periodic cell has 187 sites and one defect, 10.7 Å from its images. Its size is fixed, as are the atoms at its second interface, 13.3 Å away through the Rh and 10.9 Å on the other side. The perfect crystal's cell has 108 sites, and meshes that are about as dense. A learned potential proposed the defect's forms and the hops between them, some of several atoms at once, from 4.5 Å into the Rh, where heights are negative, to 1.0 Å beyond the interface. The guest wasn't tried on the sites of the TaN or inside that, where it may lie lower. An optimiser of ours then relaxed on r²SCAN's forces the forms that might be lowest, and the forms and saddles of the lowest routes, aiming at 0.03 eV/Å, on 4 k-points and with a Gaussian smearing of 0.25 eV. Those runs had no spin. It passed by those of the host's hops that the potential, corrected by the case's DFT results, put about 0.3 eV or more under their route's top. Hops in which atoms pass from site to site in a ring round the cell were left out. Each relaxed hop was traced from end to end, in steps that move no atom by more than about 1 Å, so a short one may have no points but its ends and its top. No frequencies were calculated. Each energy is a single point on 25 k-points, with a search for lower electronic states, extrapolated from a smearing of 0.15 eV. There the program solves a few k-points and interpolates to the rest, and the search's trials take a coarser mesh. The other methods are such single points on r²SCAN's deciding structures, on 25 k-points, scaled to their own volume of Rh: PBEsol (480 eV, lengths × 0.9943) and RPBE (480 eV, lengths × 1.0142). Lengths, charges and moments are r²SCAN's. A route is a chain of hops that carries Mg on without end, at least partly along the named direction, and its migration barrier is its highest point over that defect's lowest form. A guest and its vacancy or extra atom travel together, within about half the cell's width, so routes on which they part are left out. Each activation energy counts from the lowest state in its own cell, so where the interface binds the mover it can have a higher one than the crystal and still carry more. An activation energy adds the cost of forming that defect from the lowest state of Mg in the same cell, with the host's atoms taken from or given to the perfect crystal.", "known_errors": "In random cases without a gap, a second search, twice as hard and on another potential, changed the easiest direction's value by 0.03 eV on average (2% of the mean value), and by over 0.1 eV in 4 of 32, and the other direction's by 0.02 eV on average (1% of the mean value), and by over 0.1 eV in 3 of 32. In tests, mostly of metals' grain boundaries, a new search in a cell of about twice the area changed the easiest direction's value by 0.15 eV on average (8% of the mean value), and by over 0.1 eV in 7 of 12, and the other direction's by 0.13 eV on average (6% of the mean value), and by over 0.1 eV in 3 of 11. One ordered boundary or interface at 0 K isn't a real one, which is more disordered and has many routes.", "lab_check": "This sort missed its lab check, of activation energies along wires' interfaces. Differences between liners or caps were off by 0.39 eV, or 128% of their measured size. Real liners and caps are often amorphous, and ours are crystals.", "clean_interface": {"method": "r²SCAN", "surface_cells_of_wire_and_partner": [16, 13], "angle_between_their_shortest_lattice_vectors_deg": 13.9, "wire_strain_percent": 0, "partner_principal_strains_percent": [1.5, 1.5], "wire_thickness_A": 13.3, "partner_thickness_A": 10.9, "wire_atoms_in_a_full_layer": 16, "wire_atoms_added_at_the_interface": 0, "wires_outer_layers": [{"atoms": 16, "spacing_from_the_partners_first_layer_A": 2.23}], "pairs_across_the_interface": {"Rh-N": {"shortest_A": 3.6}, "Rh-Ta": {"shortest_A": 2.46, "within_3.74_A": {"pairs_per_nm2": 54.0, "mean_A": 2.97}}}, "work_of_separation_J_m2": 5.8, "work_of_parting_one_layer_within_the_wire_J_m2": 3.48, "found_by": "learned potentials' searches over translations and the number of the wire's atoms, with the lowest forms relaxed in r²SCAN. The orientation and termination were chosen, and the interface was kept sharp."}, "in_the_perfect_crystal": [{"defect": "Mg on a site", "searched": {"PET-MAD": {"starts": 5, "forms": 1}, "r²SCAN": {"forms": 1}}, "forms": [{"form": "A", "Mg": {"neighbours_A": {"Rh": [2.7, 2.7, 2.7, 2.7, 2.7, 2.7, 2.7, 2.7, 2.7, 2.7, 2.7, 2.7]}, "next_atom_beyond_those_A": 3.78, "Voronoi_volume_A3": 14.0, "from_the_nearest_Rh_site_A": 0.0, "Bader_charge_e": 1.62}, "over_the_lowest_form_eV": {"r²SCAN": 0.0}}], "lowest_form_over_the_lowest_state_of_Mg_here_eV": {"r²SCAN": 0.0, "PBEsol": 0.0, "RPBE": 0.0}}, {"defect": "Mg in place of Rh, with one Rh vacancy", "searched": {"PET-MAD": {"starts": 20, "forms": 7, "paths": 19}, "r²SCAN": {"forms": 6, "paths": 2, "further_tops_looked_at": 5}}, "forms": [{"form": "A", "Mg": {"neighbours_A": {"Rh": [2.69, 2.69, 2.69, 2.69, 2.71, 2.71, 2.72, 2.72, 2.72, 2.72, 2.73, 2.76]}, "next_atom_beyond_those_A": 3.75, "Voronoi_volume_A3": 14.1, "from_the_nearest_Rh_site_A": 0.04, "Bader_charge_e": 1.62}, "emptiest_Rh_site_before_it_was_emptied": {"neighbours_A": {"Rh": [2.69, 2.69, 2.69, 2.69, 2.69, 2.69, 2.69, 2.69, 2.69, 2.69, 2.69, 2.69]}, "next_atom_beyond_those_A": 3.8, "Voronoi_volume_A3": 13.7}, "nearest_atom_to_that_site_now_A": 2.61, "Mg_to_that_A": 5.33, "over_the_lowest_form_eV": {"r²SCAN": 0.0}}, {"form": "B", "Mg": {"neighbours_A": {"Rh": [2.66, 2.66, 2.66, 2.66, 2.69, 2.69, 2.76, 2.76, 2.76, 2.76, 2.82]}, "next_atom_beyond_those_A": 3.64, "Voronoi_volume_A3": 15.4, "from_the_nearest_Rh_site_A": 0.14, "Bader_charge_e": 1.61}, "emptiest_Rh_site_before_it_was_emptied": {"neighbours_A": {"Rh": [2.69, 2.69, 2.69, 2.69, 2.69, 2.69, 2.69, 2.69, 2.69, 2.69, 2.69, 2.69]}, "next_atom_beyond_those_A": 3.8, "Voronoi_volume_A3": 13.7}, "nearest_atom_to_that_site_now_A": 2.55, "Mg_to_that_A": 2.55, "over_the_lowest_form_eV": {"r²SCAN": 0.04}}, {"form": "C", "Mg": {"neighbours_A": {"Rh": [2.7, 2.7, 2.7, 2.7, 2.7, 2.7, 2.7, 2.7, 2.7, 2.7, 2.71, 2.71]}, "next_atom_beyond_those_A": 3.78, "Voronoi_volume_A3": 14.0, "from_the_nearest_Rh_site_A": 0.0, "Bader_charge_e": 1.62}, "emptiest_Rh_site_before_it_was_emptied": {"neighbours_A": {"Rh": [2.69, 2.69, 2.69, 2.69, 2.69, 2.69, 2.69, 2.69, 2.69, 2.69, 2.69, 2.69]}, "next_atom_beyond_those_A": 3.8, "Voronoi_volume_A3": 13.7}, "nearest_atom_to_that_site_now_A": 2.64, "Mg_to_that_A": 6.58, "over_the_lowest_form_eV": {"r²SCAN": 0.08}}, {"form": "D", "Mg": {"neighbours_A": {"Rh": [2.69, 2.69, 2.7, 2.7, 2.7, 2.71, 2.71, 2.71, 2.71, 2.71, 2.72, 2.72]}, "next_atom_beyond_those_A": 3.78, "Voronoi_volume_A3": 14.0, "from_the_nearest_Rh_site_A": 0.01, "Bader_charge_e": 1.61}, "emptiest_Rh_site_before_it_was_emptied": {"neighbours_A": {"Rh": [2.69, 2.69, 2.69, 2.69, 2.69, 2.69, 2.69, 2.69, 2.69, 2.69, 2.69, 2.69]}, "next_atom_beyond_those_A": 3.8, "Voronoi_volume_A3": 13.7}, "nearest_atom_to_that_site_now_A": 2.63, "Mg_to_that_A": 4.65, "over_the_lowest_form_eV": {"r²SCAN": 0.08}}], "lowest_form_over_the_lowest_state_of_Mg_here_eV": {"r²SCAN": 1.74, "PBEsol": 1.97, "RPBE": 1.64}, "main_hops": [{"hop": 1, "between_forms": ["B", "B"], "atoms_that_move_A": [["Mg", 2.4]], "Mg_at_the_top": {"neighbours_A": {"Rh": [2.46, 2.47, 2.47, 2.47]}, "next_atom_beyond_those_A": 2.95, "Voronoi_volume_A3": 17.4, "Bader_charge_e": 1.6}, "top_over_its_two_ends_eV": {"r²SCAN": [0.67, 0.67]}, "top_over_the_lowest_form_eV": {"r²SCAN": 0.71}}, {"hop": 2, "between_forms": ["B", "D"], "atoms_that_move_A": [["Rh", 2.59]], "Rh_at_the_top": {"neighbours_A": {"Rh": [2.46, 2.46, 2.47, 2.47, 2.87, 2.91, 2.93, 2.93]}, "next_atom_beyond_those_A": 3.41, "Voronoi_volume_A3": 17.2, "Bader_charge_e": 0.05}, "top_over_its_two_ends_eV": {"r²SCAN": [1.81, 1.77]}, "top_over_the_lowest_form_eV": {"r²SCAN": 1.85}}], "lowest_route_in_any_direction": {"hops_in_a_repeat": 7, "repeat_A": 2.69, "highest_hop": 2, "migration_barrier_eV": {"r²SCAN": 1.85, "PBEsol": 1.95, "RPBE": 1.68}}}, {"defect": "Mg as an interstitial, or on a site beside an interstitial Rh atom", "not_calculated": "The learned potential put this defect's forms, and any routes that it found, over 1 eV above another's."}], "at_the_interface": [{"defect": "Mg on a site", "searched": {"PET-MAD": {"starts": 28, "forms": 12}, "r²SCAN": {"forms": 5}}, "forms": [{"form": "A", "Mg": {"height_A": -3.31, "neighbours_A": {"Rh": [2.66, 2.67, 2.7, 2.71, 2.72, 2.72, 2.73, 2.74, 2.75, 2.77, 2.78, 2.83]}, "next_atom_beyond_those_A": 3.68, "Voronoi_volume_A3": 14.4, "from_the_nearest_Rh_site_A": 0.07, "Bader_charge_e": 1.61}, "over_the_lowest_form_eV": {"r²SCAN": 0.0}}, {"form": "B", "Mg": {"height_A": -3.26, "neighbours_A": {"Rh": [2.69, 2.69, 2.71, 2.72, 2.73, 2.74, 2.76, 2.77, 2.77, 2.77, 2.78, 2.79]}, "next_atom_beyond_those_A": 3.68, "Voronoi_volume_A3": 14.6, "from_the_nearest_Rh_site_A": 0.07, "Bader_charge_e": 1.61}, "over_the_lowest_form_eV": {"r²SCAN": 0.04}}, {"form": "C", "Mg": {"height_A": -3.31, "neighbours_A": {"Rh": [2.68, 2.7, 2.71, 2.71, 2.71, 2.72, 2.72, 2.75, 2.75, 2.75, 2.76, 2.81]}, "next_atom_beyond_those_A": 3.6, "Voronoi_volume_A3": 14.4, "from_the_nearest_Rh_site_A": 0.06, "Bader_charge_e": 1.61}, "over_the_lowest_form_eV": {"r²SCAN": 0.08}}], "lowest_form_over_the_lowest_state_of_Mg_here_eV": {"r²SCAN": 0.0, "PBEsol": 0.0, "RPBE": 0.0}}, {"defect": "Mg in place of Rh, with one Rh vacancy", "searched": {"PET-MAD": {"starts": 292, "forms": 284, "paths": 628}, "r²SCAN": {"forms": 40, "paths": 18, "further_tops_looked_at": 15}}, "forms": [{"form": "A", "Mg": {"height_A": -3.19, "neighbours_A": {"Rh": [2.61, 2.66, 2.67, 2.68, 2.75, 2.76, 2.8, 2.8, 2.8, 2.83, 2.85]}, "next_atom_beyond_those_A": 3.54, "Voronoi_volume_A3": 15.9, "from_the_nearest_Rh_site_A": 0.22, "Bader_charge_e": 1.6}, "emptiest_Rh_site_before_it_was_emptied": {"height_A": -1.27, "neighbours_A": {"Ta": [2.46], "Rh": [2.62, 2.63, 2.64, 2.66, 2.66, 2.68, 2.7, 2.71, 2.72]}, "next_atom_beyond_those_A": 3.44, "Voronoi_volume_A3": 14.2}, "nearest_atom_to_that_site_now_A": 2.3, "Mg_to_that_A": 2.45, "over_the_lowest_form_eV": {"r²SCAN": 0.0}}, {"form": "B", "Mg": {"height_A": -3.31, "neighbours_A": {"Rh": [2.66, 2.67, 2.7, 2.71, 2.72, 2.72, 2.74, 2.75, 2.76, 2.76, 2.78, 2.82]}, "next_atom_beyond_those_A": 3.7, "Voronoi_volume_A3": 14.4, "from_the_nearest_Rh_site_A": 0.12, "Bader_charge_e": 1.61}, "emptiest_Rh_site_before_it_was_emptied": {"height_A": -1.27, "neighbours_A": {"Ta": [2.46], "Rh": [2.62, 2.63, 2.64, 2.66, 2.66, 2.68, 2.7, 2.71, 2.72]}, "next_atom_beyond_those_A": 3.44, "Voronoi_volume_A3": 14.2}, "nearest_atom_to_that_site_now_A": 2.29, "Mg_to_that_A": 5.79, "over_the_lowest_form_eV": {"r²SCAN": 0.04}}, {"form": "C", "Mg": {"height_A": -3.31, "neighbours_A": {"Rh": [2.65, 2.69, 2.69, 2.71, 2.72, 2.75, 2.75, 2.76, 2.77, 2.78, 2.78, 2.82]}, "next_atom_beyond_those_A": 3.66, "Voronoi_volume_A3": 14.5, "from_the_nearest_Rh_site_A": 0.09, "Bader_charge_e": 1.62}, "emptiest_Rh_site_before_it_was_emptied": {"height_A": -3.44, "neighbours_A": {"Rh": [2.63, 2.63, 2.66, 2.67, 2.68, 2.68, 2.69, 2.7, 2.71, 2.71, 2.73, 2.76]}, "next_atom_beyond_those_A": 3.74, "Voronoi_volume_A3": 13.7}, "nearest_atom_to_that_site_now_A": 2.49, "Mg_to_that_A": 5.32, "over_the_lowest_form_eV": {"r²SCAN": 0.06}}, {"form": "D", "Mg": {"height_A": -3.38, "neighbours_A": {"Rh": [2.58, 2.67, 2.68, 2.7, 2.7, 2.72, 2.73, 2.73, 2.76, 2.77, 2.86]}, "next_atom_beyond_those_A": 3.7, "Voronoi_volume_A3": 15.1, "from_the_nearest_Rh_site_A": 0.03, "Bader_charge_e": 1.6}, "emptiest_Rh_site_before_it_was_emptied": {"height_A": -3.44, "neighbours_A": {"Rh": [2.63, 2.63, 2.66, 2.67, 2.68, 2.68, 2.69, 2.7, 2.71, 2.71, 2.73, 2.76]}, "next_atom_beyond_those_A": 3.74, "Voronoi_volume_A3": 13.7}, "nearest_atom_to_that_site_now_A": 2.54, "Mg_to_that_A": 2.74, "over_the_lowest_form_eV": {"r²SCAN": 0.34}}, {"form": "E", "Mg": {"height_A": -3.39, "neighbours_A": {"Rh": [2.6, 2.64, 2.68, 2.69, 2.69, 2.69, 2.72, 2.75, 2.82, 2.84, 2.94]}, "next_atom_beyond_those_A": 3.59, "Voronoi_volume_A3": 15.6, "from_the_nearest_Rh_site_A": 0.18, "Bader_charge_e": 1.6}, "emptiest_Rh_site_before_it_was_emptied": {"height_A": -3.38, "neighbours_A": {"Rh": [2.65, 2.66, 2.67, 2.68, 2.68, 2.69, 2.69, 2.7, 2.7, 2.73, 2.79, 2.86]}, "next_atom_beyond_those_A": 3.75, "Voronoi_volume_A3": 14.0}, "nearest_atom_to_that_site_now_A": 2.55, "Mg_to_that_A": 2.56, "over_the_lowest_form_eV": {"r²SCAN": 0.47}}, {"form": "F", "Mg": {"height_A": -3.47, "neighbours_A": {"Rh": [2.57, 2.62, 2.65, 2.66, 2.69, 2.72, 2.73, 2.75, 2.75, 2.75, 2.77]}, "next_atom_beyond_those_A": 3.7, "Voronoi_volume_A3": 14.8, "from_the_nearest_Rh_site_A": 0.15, "Bader_charge_e": 1.6}, "emptiest_Rh_site_before_it_was_emptied": {"height_A": -3.39, "neighbours_A": {"Rh": [2.64, 2.66, 2.66, 2.67, 2.67, 2.67, 2.7, 2.7, 2.73, 2.73, 2.73, 2.82]}, "next_atom_beyond_those_A": 3.74, "Voronoi_volume_A3": 13.9}, "nearest_atom_to_that_site_now_A": 2.43, "Mg_to_that_A": 2.59, "over_the_lowest_form_eV": {"r²SCAN": 0.55}}, {"form": "G", "Mg": {"height_A": -3.39, "neighbours_A": {"Rh": [2.57, 2.63, 2.67, 2.68, 2.69, 2.69, 2.72, 2.74, 2.74, 2.75, 2.82, 2.93]}, "next_atom_beyond_those_A": 3.67, "Voronoi_volume_A3": 14.1, "from_the_nearest_Rh_site_A": 0.08, "Bader_charge_e": 1.61}, "emptiest_Rh_site_before_it_was_emptied": {"height_A": -1.13, "neighbours_A": {"Ta": [2.48, 3.06, 3.14], "Rh": [2.61, 2.62, 2.69, 2.7, 2.71, 2.75, 2.76, 2.77, 2.8]}, "next_atom_beyond_those_A": 3.75, "Voronoi_volume_A3": 14.5}, "nearest_atom_to_that_site_now_A": 1.87, "Mg_to_that_A": 3.77, "host_atoms_well_off_their_sites": 1, "over_the_lowest_form_eV": {"r²SCAN": 0.55}}], "lowest_form_over_the_lowest_state_of_Mg_here_eV": {"r²SCAN": 1.28, "PBEsol": 1.36, "RPBE": 1.23}, "main_hops": [{"hop": 1, "between_forms": ["D", "F"], "atoms_that_move_A": [["Mg", 2.6]], "Mg_at_the_top": {"height_A": -3.38, "neighbours_A": {"Rh": [2.46, 2.47, 2.49, 2.5]}, "next_atom_beyond_those_A": 2.89, "Voronoi_volume_A3": 17.6, "Bader_charge_e": 1.59}, "top_over_its_two_ends_eV": {"r²SCAN": [1.01, 0.8]}, "top_over_the_lowest_form_eV": {"r²SCAN": 1.35}}, {"hop": 2, "between_forms": ["one that isn't listed", "one that isn't listed"], "atoms_that_move_A": [["Rh", 2.75], ["Rh", 0.91]], "Rh_at_the_top": {"height_A": -2.24, "neighbours_A": {"Rh": [2.44, 2.47, 2.55, 2.62, 2.63, 2.75, 2.77], "Mg": [2.95]}, "next_atom_beyond_those_A": 3.27, "Voronoi_volume_A3": 16.5, "Bader_charge_e": -0.12}, "top_over_the_lowest_form_eV": {"r²SCAN": 1.67}}, {"hop": 3, "between_forms": ["one that isn't listed", "one that isn't listed"], "atoms_that_move_A": [["Rh", 2.48]], "Rh_at_the_top": {"height_A": -2.29, "neighbours_A": {"Rh": [2.5, 2.53, 2.53, 2.55]}, "next_atom_beyond_those_A": 2.92, "Voronoi_volume_A3": 17.2, "Bader_charge_e": -0.04}, "top_over_the_lowest_form_eV": {"r²SCAN": 1.71}}, {"hop": 4, "between_forms": ["G", "E"], "atoms_that_move_A": [["Rh", 2.49]], "Rh_at_the_top": {"height_A": -2.29, "neighbours_A": {"Rh": [2.53, 2.54, 2.54, 2.54]}, "next_atom_beyond_those_A": 2.86, "Voronoi_volume_A3": 17.1, "Bader_charge_e": -0.11}, "top_over_its_two_ends_eV": {"r²SCAN": [1.22, 1.3]}, "top_over_the_lowest_form_eV": {"r²SCAN": 1.77}}], "lowest_route_along_[-101]": {"hops_in_a_repeat": 27, "repeat_A": {"[-101]": 5.37, "[1-21]": 9.31}, "highest_hop": 4, "migration_barrier_eV": {"r²SCAN": 1.77, "PBEsol": 1.97, "RPBE": 1.6}}, "lowest_route_along_[1-21]": {"hops_in_a_repeat": 27, "repeat_A": {"[-101]": 5.37, "[1-21]": 9.31}, "highest_hop": 4, "migration_barrier_eV": {"r²SCAN": 1.77, "PBEsol": 1.97, "RPBE": 1.6}}}, {"defect": "Mg as an interstitial, or on a site beside an interstitial Rh atom", "not_calculated": "The learned potential put this defect's forms, and any routes that it found, over 1 eV above another's."}], "result": {"in the perfect crystal": {"carried_in_r²SCAN_by": "Mg in place of Rh, with one Rh vacancy", "activation_energy_eV": {"r²SCAN": 3.59, "PBEsol": 3.92, "RPBE": 3.31}}, "along [-101]": {"carried_in_r²SCAN_by": "Mg in place of Rh, with one Rh vacancy", "activation_energy_eV": {"r²SCAN": 3.06, "PBEsol": 3.33, "RPBE": 2.83}}, "along [1-21]": {"carried_in_r²SCAN_by": "Mg in place of Rh, with one Rh vacancy", "activation_energy_eV": {"r²SCAN": 3.06, "PBEsol": 3.33, "RPBE": 2.83}}, "segregation_energy_eV_negative_if_bound": {"r²SCAN": -0.13, "PBEsol": -0.17, "RPBE": -0.16}, "easiest_top_over_the_lowest_state_in_the_perfect_crystal_eV": {"r²SCAN": 2.92, "PBEsol": 3.15, "RPBE": 2.67}, "easiest_direction_less_the_perfect_crystal_eV": {"r²SCAN": -0.54, "PBEsol": -0.6, "RPBE": -0.48}, "agreement": "The methods agree on the sign. In r²SCAN, PBEsol and RPBE the activation energy is lower along the interface. They span 0.12 eV, or 20% of the largest.", "with_the_segregation_energy_counted": {"about": "That difference plus the segregation energy is the change in the activation energy of the flux of Mg, while it's dilute and in equilibrium with the perfect crystal. A strongly bound one soon fills its sites, and then gains less.", "easiest_direction_less_the_perfect_crystal_eV": {"r²SCAN": -0.67, "PBEsol": -0.77, "RPBE": -0.65}, "agreement": "The methods agree on the sign. In r²SCAN, PBEsol and RPBE that flux has a lower activation energy along the interface. They span 0.12 eV, or 16% of the largest."}, "log10_rates": {"about": "The common logarithm of (kT/h) exp(−E/kT), per second, with that activation energy as E. The prefactor is assumed, and entropies and correlation are left out, so it may be off by a few powers of ten.", "at_100_C": {"easiest direction": {"r²SCAN": -28.4, "PBEsol": -32.1, "RPBE": -25.3, "spread": 6.8}, "perfect crystal": {"r²SCAN": -35.6, "PBEsol": -40.1, "RPBE": -31.8, "spread": 8.3}}, "at_400_C": {"easiest direction": {"r²SCAN": -9.8, "PBEsol": -11.8, "RPBE": -8.0, "spread": 3.8}, "perfect crystal": {"r²SCAN": -13.7, "PBEsol": -16.2, "RPBE": -11.6, "spread": 4.6}}}}, "structures": {"of": "Mg in place of Rh, with one Rh vacancy, at the interface, relaxed in r²SCAN", "cell_A": [[10.7495, 0.0, 0.0], [-5.3747, 9.3093, 0.0], [-5.3747, 3.1031, 24.1894]], "interface_at_z_A": 12.09, "symbols": "N N N N N N N N N N N N N Ta Ta Ta Ta Ta Ta Ta Ta Ta Ta Ta Ta Ta Rh Rh Rh Rh Rh Rh Rh Rh Rh Rh Rh Rh Rh Rh Rh Rh Ta Ta Ta Ta Ta Ta Ta Ta Ta Ta Ta Ta Ta N N N N N N N N N N N N N Ta Ta Ta Ta Ta Ta Ta Ta Ta Ta Ta Ta Ta N N N N N N N N N N N N N Ta Ta Ta Ta Ta Ta Ta Ta Ta Ta Ta Ta Ta Rh Rh Rh Rh Rh Rh Rh Rh Rh Rh Rh Rh Rh Rh Rh Rh Rh Rh Rh Rh Rh Rh Rh Rh Rh Rh Rh Rh Rh Rh Rh Rh Rh Rh Rh Rh Rh Rh Rh Rh Rh Rh Rh Rh Rh Rh Rh Rh Rh Rh Rh Rh Rh Rh Rh Rh Rh Rh Rh Rh Rh Rh Rh Rh Rh Rh Rh Rh Rh Rh Rh Rh Rh Rh Rh Rh Rh Rh Mg", "lowest_form_A": [[-4.19, 4.28, 20.4], [-6.25, 6.43, 20.37], [3.67, 3.55, 20.37], [2.47, 8.57, 20.37], [1.62, 5.72, 20.35], [0.8, 2.88, 20.37], [0.4, 10.71, 20.4], [-0.43, 7.85, 20.37], [-1.28, 5.03, 20.37], [-7.46, 11.48, 20.4], [-2.5, 10.01, 20.39], [-3.35, 7.15, 20.39], [-5.4, 9.31, 20.39], [-2.53, 3.9, 21.87], [-4.65, 5.93, 21.86], [5.28, 3.03, 21.87], [-6.62, 8.07, 21.86], [3.23, 5.2, 21.83], [-2.97, 11.68, 21.86], [-8.63, 10.22, 21.87], [1.27, 7.37, 21.83], [0.37, 4.59, 21.83], [-5.81, 11.04, 21.86], [-0.8, 9.49, 21.86], [-1.66, 6.72, 21.86], [-3.75, 8.82, 21.84], [0.38, 0.38, 0.05], [-6.38, 5.85, 24.04], [-7.96, 8.1, 24.03], [-3.88, 7.31, 0.05], [3.0, 0.16, 0.05], [-3.61, 5.72, 24.09], [-5.05, 8.05, 24.04], [-6.5, 10.25, 24.09], [0.36, 3.27, 24.04], [-1.03, 5.54, 24.03], [-2.44, 8.08, 24.04], [-3.77, 10.33, 24.04], [3.1, 3.51, 24.03], [1.62, 5.72, 23.97], [0.14, 8.04, 24.04], [-1.14, 10.49, 24.09], [-2.57, 3.89, 13.19], [-4.66, 5.95, 13.2], [5.22, 3.05, 13.21], [-6.64, 8.11, 13.21], [3.22, 5.2, 13.24], [2.36, 2.38, 13.21], [2.04, 10.27, 13.05], [1.27, 7.38, 13.25], [0.35, 4.58, 13.24], [-0.49, 1.75, 13.18], [-0.85, 9.49, 13.22], [-1.68, 6.71, 13.2], [-3.77, 8.83, 13.2], [-4.22, 4.29, 14.67], [4.48, 6.44, 14.7], [3.64, 3.56, 14.71], [2.45, 8.61, 14.66], [1.6, 5.72, 14.72], [0.77, 2.88, 14.7], [0.36, 10.72, 14.65], [-0.45, 7.86, 14.7], [-1.3, 5.02, 14.69], [-2.14, 2.16, 14.62], [-2.54, 10.01, 14.68], [-3.37, 7.15, 14.66], [-5.43, 9.32, 14.66], [-2.54, 3.82, 16.08], [-4.61, 5.96, 16.09], [5.32, 3.09, 16.09], [-6.66, 8.12, 16.09], [3.26, 5.24, 16.11], [2.43, 2.38, 16.1], [2.02, 10.27, 16.05], [1.2, 7.4, 16.1], [0.36, 4.53, 16.1], [-5.84, 10.98, 16.08], [-0.87, 9.54, 16.09], [-1.71, 6.68, 16.09], [-3.77, 8.83, 16.09], [-4.18, 4.29, 17.53], [-6.24, 6.44, 17.53], [3.68, 3.56, 17.53], [2.44, 8.6, 17.52], [1.61, 5.72, 17.53], [0.78, 2.86, 17.53], [0.38, 10.73, 17.52], [-0.46, 7.87, 17.53], [-1.3, 5.01, 17.53], [-7.49, 11.46, 17.52], [-2.52, 10.01, 17.53], [-3.36, 7.15, 17.53], [-5.42, 9.31, 17.53], [-2.53, 3.82, 18.97], [-4.59, 5.96, 18.97], [5.34, 3.08, 18.98], [-6.65, 8.11, 18.97], [3.27, 5.24, 18.96], [-2.93, 11.68, 18.97], [-8.71, 10.26, 18.97], [1.21, 7.39, 18.96], [0.37, 4.53, 18.96], [-5.83, 10.98, 18.97], [-0.86, 9.53, 18.97], [-1.7, 6.68, 18.97], [-3.76, 8.82, 18.97], [-3.72, 8.81, 2.25], [0.32, 1.89, 2.19], [-1.07, 4.18, 2.14], [-2.44, 6.48, 2.17], [-1.0, 8.78, 2.18], [3.03, 1.78, 2.18], [1.66, 4.16, 2.13], [0.3, 6.48, 2.13], [1.69, 8.83, 2.14], [5.71, 1.81, 2.13], [4.34, 4.11, 2.14], [2.99, 6.49, 2.13], [4.36, 8.86, 2.17], [8.38, 1.87, 2.13], [6.99, 4.14, 2.14], [5.63, 6.46, 2.18], [-2.36, 8.02, 4.38], [1.67, 1.06, 4.38], [0.33, 3.4, 4.36], [-1.02, 5.71, 4.35], [0.34, 8.02, 4.35], [4.36, 1.04, 4.34], [3.01, 3.37, 4.36], [1.67, 5.7, 4.33], [3.01, 8.02, 4.34], [7.05, 1.04, 4.33], [5.69, 3.36, 4.34], [4.33, 5.69, 4.35], [-5.07, 8.03, 4.38], [-1.01, 1.07, 4.34], [-2.37, 3.39, 4.33], [-3.73, 5.7, 4.36], [-0.98, 7.27, 6.57], [-2.35, 9.59, 6.55], [1.67, 2.61, 6.56], [0.35, 4.93, 6.56], [1.68, 7.26, 6.58], [0.34, 9.58, 6.54], [4.36, 2.6, 6.54], [3.02, 4.93, 6.56], [4.35, 7.23, 6.56], [3.01, 9.56, 6.51], [7.06, 2.58, 6.5], [5.72, 4.92, 6.53], [-3.69, 7.25, 6.55], [-5.05, 9.58, 6.54], [-1.01, 2.59, 6.51], [-2.33, 4.93, 6.53], [0.33, 6.46, 8.78], [-1.04, 8.85, 8.75], [3.03, 1.83, 8.74], [1.7, 4.14, 8.78], [3.05, 6.46, 8.77], [5.72, 1.88, 8.7], [4.41, 4.17, 8.75], [-4.98, 6.46, 8.74], [4.39, 8.76, 8.72], [8.42, 1.8, 8.65], [-3.62, 4.14, 8.69], [-2.31, 6.5, 8.73], [-3.7, 8.8, 8.73], [0.32, 1.77, 8.74], [-0.97, 4.11, 8.73], [1.67, 5.69, 11.12], [0.17, 7.92, 11.09], [-0.92, 10.46, 10.97], [3.15, 3.46, 11.05], [4.42, 5.73, 11.02], [2.87, 8.02, 11.05], [5.86, 3.39, 10.88], [-3.55, 5.66, 10.98], [-5.04, 7.98, 11.03], [-6.52, 10.2, 10.92], [-2.28, 3.18, 10.86], [-0.96, 5.51, 11.04], [-2.37, 8.07, 11.01], [-3.7, 10.33, 11.01], [0.44, 3.27, 11.04], [1.64, 8.87, 8.91]], "top_of_the_easiest_route_A": [[-4.19, 4.28, 20.4], [-6.25, 6.43, 20.37], [3.67, 3.55, 20.37], [2.47, 8.57, 20.37], [1.62, 5.72, 20.35], [0.8, 2.88, 20.37], [0.4, 10.71, 20.4], [-0.43, 7.85, 20.37], [-1.28, 5.03, 20.37], [-7.46, 11.48, 20.4], [-2.5, 10.01, 20.39], [-3.35, 7.15, 20.39], [-5.4, 9.31, 20.39], [-2.53, 3.9, 21.87], [-4.65, 5.93, 21.86], [5.28, 3.03, 21.87], [-6.62, 8.07, 21.86], [3.23, 5.2, 21.83], [-2.97, 11.68, 21.86], [-8.63, 10.22, 21.87], [1.27, 7.37, 21.83], [0.37, 4.59, 21.83], [-5.81, 11.04, 21.86], [-0.8, 9.49, 21.86], [-1.66, 6.72, 21.86], [-3.75, 8.82, 21.84], [0.38, 0.38, 0.05], [-6.38, 5.85, 24.04], [-7.96, 8.1, 24.03], [-3.88, 7.31, 0.05], [3.0, 0.16, 0.05], [-3.61, 5.72, 24.09], [-5.05, 8.05, 24.04], [-6.5, 10.25, 24.09], [0.36, 3.27, 24.04], [-1.03, 5.54, 24.03], [-2.44, 8.08, 24.04], [-3.77, 10.33, 24.04], [3.1, 3.51, 24.03], [1.62, 5.72, 23.97], [0.14, 8.04, 24.04], [-1.14, 10.49, 24.09], [-2.56, 3.88, 13.16], [-4.63, 5.93, 13.22], [5.24, 3.08, 13.2], [-6.62, 8.1, 13.25], [3.23, 5.2, 13.23], [2.39, 2.36, 13.2], [2.09, 10.3, 13.17], [1.24, 7.37, 13.26], [0.35, 4.56, 13.25], [-0.45, 1.69, 13.14], [-0.82, 9.49, 13.21], [-1.67, 6.69, 13.19], [-3.73, 8.83, 13.23], [-4.2, 4.28, 14.66], [4.49, 6.43, 14.7], [3.64, 3.56, 14.7], [2.46, 8.6, 14.69], [1.61, 5.71, 14.72], [0.77, 2.85, 14.68], [0.38, 10.73, 14.66], [-0.44, 7.85, 14.7], [-1.3, 5.01, 14.68], [-2.1, 2.16, 14.64], [-2.51, 10.01, 14.68], [-3.35, 7.14, 14.67], [-5.4, 9.3, 14.68], [-2.53, 3.81, 16.08], [-4.6, 5.95, 16.1], [5.33, 3.09, 16.09], [-6.65, 8.11, 16.1], [3.26, 5.24, 16.1], [2.44, 2.37, 16.09], [2.03, 10.26, 16.08], [1.2, 7.39, 16.11], [0.36, 4.52, 16.1], [-5.83, 10.97, 16.08], [-0.86, 9.53, 16.09], [-1.7, 6.67, 16.09], [-3.76, 8.82, 16.09], [-4.18, 4.28, 17.53], [-6.24, 6.43, 17.53], [3.68, 3.56, 17.53], [2.45, 8.59, 17.53], [1.61, 5.72, 17.53], [0.79, 2.85, 17.53], [0.38, 10.73, 17.53], [-0.45, 7.87, 17.53], [-1.29, 5.0, 17.53], [-7.48, 11.45, 17.52], [-2.51, 10.01, 17.53], [-3.35, 7.15, 17.53], [-5.41, 9.31, 17.53], [-2.52, 3.81, 18.97], [-4.59, 5.95, 18.97], [5.34, 3.08, 18.98], [-6.64, 8.11, 18.97], [3.27, 5.24, 18.96], [-2.93, 11.68, 18.97], [-8.71, 10.26, 18.97], [1.21, 7.39, 18.96], [0.37, 4.53, 18.96], [-5.82, 10.98, 18.97], [-0.85, 9.53, 18.97], [-1.69, 6.67, 18.97], [-3.75, 8.82, 18.97], [-3.74, 8.82, 2.25], [0.3, 1.9, 2.17], [-1.09, 4.2, 2.13], [-2.45, 6.48, 2.17], [-1.01, 8.78, 2.18], [3.01, 1.79, 2.18], [1.65, 4.17, 2.12], [0.29, 6.48, 2.12], [1.68, 8.84, 2.14], [5.7, 1.82, 2.14], [4.32, 4.14, 2.14], [2.98, 6.51, 2.12], [4.34, 8.87, 2.17], [8.36, 1.88, 2.12], [6.98, 4.16, 2.13], [5.61, 6.48, 2.18], [-2.38, 8.03, 4.38], [1.65, 1.07, 4.38], [0.31, 3.41, 4.33], [-1.04, 5.72, 4.34], [0.32, 8.02, 4.34], [4.34, 1.04, 4.34], [2.99, 3.38, 4.34], [1.65, 5.7, 4.32], [3.0, 8.04, 4.35], [7.03, 1.05, 4.32], [5.66, 3.39, 4.33], [4.31, 5.72, 4.36], [-5.09, 8.05, 4.39], [-1.03, 1.09, 4.32], [-2.39, 3.41, 4.32], [-3.75, 5.72, 4.35], [-1.0, 7.28, 6.56], [-2.39, 9.6, 6.56], [1.65, 2.63, 6.54], [0.32, 4.94, 6.55], [1.67, 7.24, 6.54], [0.3, 9.6, 6.51], [4.33, 2.62, 6.52], [3.01, 4.94, 6.56], [4.32, 7.3, 6.6], [3.01, 9.62, 6.49], [7.01, 2.62, 6.47], [5.68, 4.95, 6.52], [-3.73, 7.29, 6.56], [-5.1, 9.6, 6.55], [-1.05, 2.61, 6.49], [-2.36, 4.96, 6.52], [0.3, 6.43, 8.78], [-1.05, 8.84, 8.75], [2.98, 1.84, 8.73], [1.7, 4.18, 8.78], [3.08, 6.44, 8.8], [5.67, 1.87, 8.67], [4.42, 4.16, 8.74], [-5.04, 6.52, 8.74], [4.26, 9.44, 9.8], [8.31, 1.93, 8.6], [-3.69, 4.24, 8.66], [-2.35, 6.53, 8.73], [-3.84, 8.83, 8.76], [0.32, 1.9, 8.67], [-1.02, 4.14, 8.72], [1.63, 5.59, 11.12], [0.11, 7.81, 11.06], [-1.01, 10.42, 10.95], [3.23, 3.42, 11.04], [4.5, 5.63, 10.99], [2.86, 7.82, 11.16], [1.6, 10.06, 10.76], [6.14, 3.24, 10.94], [-3.55, 5.66, 10.97], [-5.01, 7.89, 11.15], [-1.91, 2.56, 11.1], [-1.02, 5.28, 11.09], [-2.39, 8.05, 11.01], [-3.8, 10.24, 10.97], [0.6, 3.23, 11.08], [1.75, 8.71, 8.66]]}, "run_times": ["search for forms and paths on the learned potential PET-MAD, 17 runs (107 to 187 atoms): 2 to 2,742 s each on 8 vCPUs (AMD EPYC, Intel Xeon).", "search for forms and paths on the learned potential PET-MAD, 2 runs (186 to 188 atoms): 4,324 to 7,959 s each on 16 vCPUs (AMD EPYC, Intel Xeon).", "force constants on the learned potential PET-MAD, from which DFT's optimiser starts, 23 runs (186 to 187 atoms): 64 to 410 s each on 8 vCPUs (AMD EPYC, Intel Xeon).", "r²SCAN relaxations of forms, paths and saddles in the DFT code, 24 runs (186 to 187 atoms): 19 to 192 s each on one H100.", "r²SCAN single point, with a search for lower electronic states, in the DFT code, 22 runs (107 to 187 atoms): 36 to 116 s each on one H100.", "PBEsol stresses of the perfect crystal, for its lattice, in the DFT code (1 atoms): 6 s on 16 vCPUs (AMD EPYC).", "PBEsol single point, with a search for lower electronic states, in the DFT code, 9 runs (107 to 187 atoms): 23 to 55 s each on one H100.", "RPBE stresses of the perfect crystal, for its lattice, in the DFT code (1 atoms): 5 s on 16 vCPUs (AMD EPYC).", "RPBE single point, with a search for lower electronic states, in the DFT code, 9 runs (107 to 187 atoms): 23 to 57 s each on one H100.", "r²SCAN single point, with a search for lower electronic states, in the DFT code (187 atoms): 94 s on one H200.", "PBEsol single point, with a search for lower electronic states, in the DFT code, 2 runs (108 to 187 atoms): 21 to 45 s each on one H200.", "RPBE single point, with a search for lower electronic states, in the DFT code, 2 runs (108 to 187 atoms): 22 to 50 s each on one H200.", "r²SCAN relaxations of forms, paths and saddles in the DFT code, 8 runs (107 to 108 atoms): 260 to 722 s each on 8 vCPUs (AMD EPYC, AMD EPYC 9755, Intel Xeon, Intel Xeon 6975P-C)."]}